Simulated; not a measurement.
{"formula": "V3MoSe8", "space_group": "Pm", "property": "electric field gradients and quadrupole couplings", "method": {"name": "r²SCAN+rVV10", "program": "dft", "known_error": "In our tests on 74 crystals, none a known magnet or with a U, 83 quadrupole couplings lay typically 10% from the measured ones, but small ones can be far off, and in four salts with nearly degenerate d orbitals Fe's Mössbauer splittings were mostly 1.6 to 3 times too large."}, "notes": ["The gradients are for atoms at rest. Vzz is the tensor's principal value of largest size. A coupling is the size of eQVzz/h, for the isotope's tabulated quadrupole moment Q (Stone, IAEA, INDC(NDS)-0833, 2021). A site's number counts its element's sites in the structure's order.", "The gradients are those of the magnetic state, whose order, uneven filling of the orbitals or slight distortion can give a site a gradient or an asymmetry that the structure's symmetry forbids. Where it makes a site's atoms differ, the largest is given. An NQR line leaves out the hyperfine field of that order, which would split it.", "The remaining notes are on the crystal's structure and ground state.", "Without a U, r²SCAN+rVV10 can turn an insulating sulfide or selenide with moments into a metal, as r²SCAN did GaV₄S₈ in our tests, though most such metals had no gap in HSE06 either.", "r²SCAN+rVV10 can give a metal moments that are too large, or that the real one lacks, and can choose the wrong order."], "caution": "The crystal's structure or ground state is in some doubt; see the notes after the results.", "values": {"sites": {"V1": {"Vzz_1e21_V_per_m2": -5.4, "asymmetry": 0.02, "Vzz_axis": "at 50° to its shortest bond (to Se)", "isotope": "51V", "quadrupole_coupling_size_MHz": 6.79, "highest_NQR_line_MHz": 1.45}, "V2": {"Vzz_1e21_V_per_m2": -3.84, "asymmetry": 0.28, "Vzz_axis": "at 50° to its shortest bond (to Se)", "isotope": "51V", "quadrupole_coupling_size_MHz": 4.83, "highest_NQR_line_MHz": 1.03}, "V3": {"Vzz_1e21_V_per_m2": -5.39, "asymmetry": 0.02, "Vzz_axis": "at 50° to its shortest bond (to Se)", "isotope": "51V", "quadrupole_coupling_size_MHz": 6.77, "highest_NQR_line_MHz": 1.45}, "Mo": {"Vzz_1e21_V_per_m2": -8.88, "asymmetry": 0.55, "isotope": "95Mo", "quadrupole_coupling_size_MHz": 4.72, "highest_NQR_line_MHz": 1.35}, "Se1": {"Vzz_1e21_V_per_m2": -9.27, "asymmetry": 0.01}, "Se2": {"Vzz_1e21_V_per_m2": -9.54, "asymmetry": 0.01}, "Se3": {"Vzz_1e21_V_per_m2": -10.9, "asymmetry": 0.02}, "Se4": {"Vzz_1e21_V_per_m2": -11.4, "asymmetry": 0.02}, "Se5": {"Vzz_1e21_V_per_m2": -8.64, "asymmetry": 0.31}, "Se6": {"Vzz_1e21_V_per_m2": -9.01, "asymmetry": 0.3}, "Se7": {"Vzz_1e21_V_per_m2": -9.48, "asymmetry": 0.01}, "Se8": {"Vzz_1e21_V_per_m2": -9.55, "asymmetry": 0.01}}}, "structure": {"cell": {"a": 5.782, "b": 3.322, "c": 12.896, "beta": 98.65}, "sites": [["V", "1a", 0, 0, 0], ["V", "1a", 0.4941, 0, 0.499], ["V", "1b", 0.4999, 0.5, 0.9998], ["Mo", "1b", 0.0028, 0.5, 0.4991], ["Se", "1a", 0.2912, 0, 0.8755], ["Se", "1a", 0.3744, 0, 0.1236], ["Se", "1a", 0.7869, 0, 0.3726], ["Se", "1a", 0.8717, 0, 0.6255], ["Se", "1b", 0.2966, 0.5, 0.3727], ["Se", "1b", 0.3813, 0.5, 0.6251], ["Se", "1b", 0.7915, 0.5, 0.8758], ["Se", "1b", 0.8746, 0.5, 0.1239]], "relaxed_in": "r²SCAN+rVV10", "starting_structure": "a guess, made by putting other elements into another crystal's structure, and relaxing or resizing it with learned potentials"}, "ground_state": {"method": "r²SCAN+rVV10", "program": "dft", "energy_above_hull_meV_per_atom": 24, "magnetic_order": "ferromagnetic", "kind_of_order_is_decided_in_this_method": false}, "notes_on_the_results": {"notes": ["By Löwdin's projections, V1's d orbitals hold 3.83 electrons, and dxy + dx²−y² − (dxz + dyz)/2 − dz² is −0.12, with z along the axis of Vzz; V2's d orbitals hold 3.88 electrons, and dxy + dx²−y² − (dxz + dyz)/2 − dz² is −0.04, with z along the axis of Vzz; V3's d orbitals hold 3.83 electrons, and dxy + dx²−y² − (dxz + dyz)/2 − dz² is −0.12, with z along the axis of Vzz. These counts move charge from anions to cations, so they compare only between sites with like neighbours, and to about 0.03 electron. A positive imbalance makes Vzz more positive, but uneven p orbitals, which aren't counted, often outweigh it.", "At Mo, Se1, Se2, Se3, Se4, Se5, Se6, Se7 and Se8, a coarser mesh of k-points may change the gradient by up to a quarter, or by 0.04 × 10²¹ V/m² where it is small.", "The remaining notes are on the crystal's structure and ground state.", "The magnetic order is undecided, since the lowest states are too close to rank with confidence."]}, "run_times": {"this_property": ["r²SCAN+rVV10 single point with electric field gradients, 2 runs (12 atoms, spin-polarised): 2.9 min (378 k-points) and 5.8 min (792 k-points) on 16 vCPUs (Intel Xeon).", "r²SCAN+rVV10 single point (12 atoms, 384 k-points, spin-polarised): 2.4 min on 16 vCPUs (Intel Xeon).", "Together these used 3.0 vCPU-hours."]}}